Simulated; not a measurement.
{"formula": "Rh2NiSb", "space_group": "I4/mmm", "property": "Bader charges", "method": {"name": "r²SCAN, with Bader's analysis of the density", "program": "our DFT code", "known_error": "In our tests on over 100 crystals, our DFT code's and VASP's mean charges of an element differed by 0.01 e in the median, and by about 0.3 e at most, in perchlorates, where our DFT code's match a calculation with all the electrons."}, "notes": ["A Bader charge is not an oxidation state: in a salt it's usually smaller, and in an alloy it also counts how the atoms share the space.", "Our own script averages the atoms' charges, and gives any maximum of the density on a bond between two like atoms of a non-metal or metalloid to those atoms.", "Electrons between the atoms, as in an electride, count as an atom's unless the density has a maximum there.", "The values leave out spin–orbit coupling.", "The remaining notes are on the crystal's structure and ground state.", "r²SCAN can give a metal moments that are too large, or that the real one lacks, and can choose the wrong order."], "caution": "The crystal's structure or ground state is in some doubt; see the notes after the results.", "structure": {"cell": {"a": 4.034, "c": 7.087}, "sites": [["Rh", "4d", 0, 0.5, 0.25], ["Ni", "2a", 0, 0, 0], ["Sb", "2b", 0, 0, 0.5]], "relaxed_in": "r²SCAN", "starting_structure": "a calculated one from the Alexandria database"}, "values": {"mean_charges_e": {"Rh": -0.42, "Ni": 0.21, "Sb": 0.62}, "mean_basin_volumes_Å3": {"Rh": 15.5, "Ni": 10.9, "Sb": 15.7}}, "ground_state": {"method": "r²SCAN", "program": "our DFT code", "energy_above_hull_meV_per_atom": 23, "magnetic_order": "antiferromagnetic"}, "notes_on_the_results": {"notes": ["The remaining notes are on the crystal's structure and ground state.", "In its magnetic order, a distortion strains the crystal by up to 0.2% and shifts atoms by up to 0.01 Å, which is averaged out in the structure that is given."]}, "run_times": {"this_property": ["Our DFT code, r²SCAN single point with Bader charges (16 atoms, 1,152 k-points, spin-polarised): 2.3 min on 16 vCPUs (AMD EPYC)."]}}